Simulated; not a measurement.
{"series": "Reductive elimination of H–iBu from MH2(iBu), in the gas", "what_changes": "the central atom, M", "about": "These values are gathered from the members' own records, and the series may have further members that aren't given here. A pair of members is compared in the methods that have both. The methods disagree on it if two put it in opposite orders, each by more than any stated margin, and it's otherwise too close to tell if one is within that margin. Signs are counted likewise. A percentage is null where the mean size is within the margin. Agreement between methods doesn't show that they're right.", "quantities": [{"quantity": "the reaction's enthalpy at 298 K, in kJ/mol", "methods_and_checks": ["Single points, in Gaussian bases, on PBE0-D3(BJ) structures, with shared vibrational and spin–orbit terms. CCSD(T) is in a triple-zeta basis, with MP2's correction to quadruple zeta. A member may never have been made. The check that follows covers only the members that are marked as within it. On 16 measured enthalpies of reductive elimination (of H2, CH4, SiH4 or a halogen, mostly from groups 13 and 14), ωB97M-V is off by a mean of 11 kJ/mol (3.7%), and passes the marks that were set beforehand."], "members": [{"member": "BH2(iBu)", "note": "The DFT code warned of BH in r²SCAN-D4 (unstable start), so that method's value is less sure.", "ωB97M-V": 355.3, "PBE0-D3(BJ)": 375.7, "r²SCAN-D4": 374.5, "ωB97M(2)": 357.5, "CCSD(T)": 334.0}, {"member": "AlH2(iBu)", "ωB97M-V": 102.1, "PBE0-D3(BJ)": 110.4, "r²SCAN-D4": 124.0, "ωB97M(2)": 101.7, "CCSD(T)": 100.0}, {"member": "GaH2(iBu)", "ωB97M-V": 40.5, "PBE0-D3(BJ)": 48.8, "r²SCAN-D4": 58.2, "ωB97M(2)": 46.5, "CCSD(T)": 41.0}, {"member": "InH2(iBu)", "note": "ωB97M-V's barrier is 26 kJ/mol above CCSD(T)'s 207 (both electronic), so the main value is unsure.", "ωB97M-V": -19.9, "PBE0-D3(BJ)": -21.9, "r²SCAN-D4": -18.1, "ωB97M(2)": -23.8, "CCSD(T)": -32.7}, {"member": "PH2(iBu)", "note": "The DFT code warned of the saddle in ωB97M-V (changed spin), so that method's value is less sure. Its own record has more doubts.", "ωB97M-V": 197.7, "PBE0-D3(BJ)": 190.7, "r²SCAN-D4": 182.4, "ωB97M(2)": 191.8, "CCSD(T)": 183.0}, {"member": "AsH2(iBu)", "ωB97M-V": 117.7, "PBE0-D3(BJ)": 124.1, "r²SCAN-D4": 119.6, "ωB97M(2)": 126.1, "CCSD(T)": 119.7}, {"member": "SbH2(iBu)", "ωB97M-V": 61.2, "PBE0-D3(BJ)": 66.0, "r²SCAN-D4": 58.7, "ωB97M(2)": 67.0, "CCSD(T)": 62.8}, {"member": "BiH2(iBu)", "note": "BiH has a degenerate ground state, whose spin–orbit lowering (about 30 kJ/mol to first order) is treated only roughly, and may be missed in part or wholly. Every method shares that error.", "ωB97M-V": -27.3, "PBE0-D3(BJ)": -19.9, "r²SCAN-D4": -28.1, "ωB97M(2)": -23.4, "CCSD(T)": -22.9}], "agreement": {"margin": 4.0, "all methods": {"on_each_member's_sign": {"agree": 8, "disagree": 0}, "on_each_pair's_order": {"agree": 25, "disagree": 2, "too_close_to_tell": 1}}, "PBE0-D3(BJ) against ωB97M-V": {"on_each_member's_sign": {"agree": 8, "disagree": 0}, "on_each_pair's_order": {"agree": 27, "disagree": 0, "too_close_to_tell": 1}, "mean_difference": 5.82, "mean_absolute_difference_as_percent_of_the_mean_size": 7.0, "mean_absolute_difference_in_changes_between_members_as_percent_of_their_mean_size": 6.3}, "r²SCAN-D4 against ωB97M-V": {"on_each_member's_sign": {"agree": 8, "disagree": 0}, "on_each_pair's_order": {"agree": 26, "disagree": 1, "too_close_to_tell": 1}, "mean_difference": 5.49, "mean_absolute_difference_as_percent_of_the_mean_size": 8.8, "mean_absolute_difference_in_changes_between_members_as_percent_of_their_mean_size": 10.5}, "ωB97M(2) against ωB97M-V": {"on_each_member's_sign": {"agree": 8, "disagree": 0}, "on_each_pair's_order": {"agree": 27, "disagree": 0, "too_close_to_tell": 1}, "mean_difference": 2.01, "mean_absolute_difference_as_percent_of_the_mean_size": 4.0, "mean_absolute_difference_in_changes_between_members_as_percent_of_their_mean_size": 4.2}, "CCSD(T) against ωB97M-V": {"on_each_member's_sign": {"agree": 8, "disagree": 0}, "on_each_pair's_order": {"agree": 27, "disagree": 1}, "mean_difference": -5.3, "mean_absolute_difference_as_percent_of_the_mean_size": 6.4, "mean_absolute_difference_in_changes_between_members_as_percent_of_their_mean_size": 7.7}}}, {"quantity": "the saddle point's enthalpy over the separate reactants at 298 K, in kJ/mol", "methods_and_checks": ["Single points, in Gaussian bases, on PBE0-D3(BJ) structures, with shared vibrational and spin–orbit terms. CCSD(T) is in a triple-zeta basis, with MP2's correction to quadruple zeta. A member may never have been made. The check that follows covers only the members that are marked as within it. A check on 9 measured activation energies (of β-hydride elimination from alkyls of B, Al and Ga, and of the decay of SiH4, Si2H6 and GeH4) missed its marks, as only 5 gave a saddle in PBE0. With ωB97M-V added for such saddles, 9 of the same cases give one, and ωB97M-V is off by a mean of 10 kJ/mol (6.3%), and most on Si2H6, whose saddle lies under its products. Its changes between like molecules are 83% off, and too few are clear for a verdict."], "members": [{"member": "BH2(iBu)", "note": "The DFT code warned of BH in r²SCAN-D4 (unstable start), so that method's value is less sure.", "ωB97M-V": 391.7, "PBE0-D3(BJ)": 383.9, "r²SCAN-D4": 372.0, "ωB97M(2)": 395.4, "CCSD(T)": 380.9}, {"member": "AlH2(iBu)", "ωB97M-V": 304.0, "PBE0-D3(BJ)": 284.6, "r²SCAN-D4": 275.5, "ωB97M(2)": 307.7, "CCSD(T)": 293.2}, {"member": "GaH2(iBu)", "ωB97M-V": 269.0, "PBE0-D3(BJ)": 253.0, "r²SCAN-D4": 239.6, "ωB97M(2)": 270.7, "CCSD(T)": 254.1}, {"member": "InH2(iBu)", "note": "ωB97M-V's barrier is 26 kJ/mol above CCSD(T)'s 207 (both electronic), so the main value is unsure.", "ωB97M-V": 226.8, "PBE0-D3(BJ)": 202.8, "r²SCAN-D4": 184.0, "ωB97M(2)": 219.0, "CCSD(T)": 200.5}, {"member": "PH2(iBu)", "note": "The saddle is a singlet, and leads to products of that spin or to their complex. Reaching the triplet product needs a change of spin, and a saddle in that spin may lie lower. The DFT code warned of the saddle in ωB97M-V (changed spin), so that method's value is less sure. The DFT code warned of the saddle in ωB97M(2) (changed spin), so that method's value is less sure. The DFT code warned of the saddle in r²SCAN-D4 (changed spin), so that method's value is less sure.", "ωB97M-V": 254.1, "PBE0-D3(BJ)": 256.7, "r²SCAN-D4": 251.1, "ωB97M(2)": 257.1, "CCSD(T)": 254.5}, {"member": "AsH2(iBu)", "note": "The saddle is a singlet, and leads to products of that spin or to their complex. Reaching the triplet product needs a change of spin, and a saddle in that spin may lie lower.", "ωB97M-V": 195.7, "PBE0-D3(BJ)": 194.8, "r²SCAN-D4": 194.4, "ωB97M(2)": 199.5, "CCSD(T)": 199.0}, {"member": "SbH2(iBu)", "note": "The saddle is a singlet, and leads to products of that spin or to their complex. Reaching the triplet product needs a change of spin, and a saddle in that spin may lie lower.", "ωB97M-V": 178.4, "PBE0-D3(BJ)": 171.7, "r²SCAN-D4": 168.2, "ωB97M(2)": 178.4, "CCSD(T)": 176.0}, {"member": "BiH2(iBu)", "note": "The saddle is a singlet, and leads to products of that spin or to their complex. Reaching the triplet product needs a change of spin, and a saddle in that spin may lie lower. BiH has a degenerate ground state, whose spin–orbit lowering (about 30 kJ/mol to first order) is treated only roughly, and may be missed in part or wholly. Every method shares that error.", "ωB97M-V": 146.5, "PBE0-D3(BJ)": 140.2, "r²SCAN-D4": 137.3, "ωB97M(2)": 144.2, "CCSD(T)": 142.1}], "agreement": {"margin": 4.0, "all methods": {"on_each_member's_sign": {"agree": 8, "disagree": 0}, "on_each_pair's_order": {"agree": 26, "disagree": 2}}, "PBE0-D3(BJ) against ωB97M-V": {"on_each_member's_sign": {"agree": 8, "disagree": 0}, "on_each_pair's_order": {"agree": 27, "disagree": 0, "too_close_to_tell": 1}, "mean_difference": -9.81, "mean_absolute_difference_as_percent_of_the_mean_size": 4.3, "mean_absolute_difference_in_changes_between_members_as_percent_of_their_mean_size": 11.9}, "r²SCAN-D4 against ωB97M-V": {"on_each_member's_sign": {"agree": 8, "disagree": 0}, "on_each_pair's_order": {"agree": 26, "disagree": 2}, "mean_difference": -18.0, "mean_absolute_difference_as_percent_of_the_mean_size": 7.3, "mean_absolute_difference_in_changes_between_members_as_percent_of_their_mean_size": 18.9}, "ωB97M(2) against ωB97M-V": {"on_each_member's_sign": {"agree": 8, "disagree": 0}, "on_each_pair's_order": {"agree": 28, "disagree": 0}, "mean_difference": 0.725, "mean_absolute_difference_as_percent_of_the_mean_size": 1.3, "mean_absolute_difference_in_changes_between_members_as_percent_of_their_mean_size": 4.8}, "CCSD(T) against ωB97M-V": {"on_each_member's_sign": {"agree": 8, "disagree": 0}, "on_each_pair's_order": {"agree": 26, "disagree": 0, "too_close_to_tell": 2}, "mean_difference": -8.24, "mean_absolute_difference_as_percent_of_the_mean_size": 3.7, "mean_absolute_difference_in_changes_between_members_as_percent_of_their_mean_size": 12.2}}}]}